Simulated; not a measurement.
{"film": "amorphous In–Ga–Zn oxide (In:Ga:Zn = 1:1:2)", "defect": "one added H", "series": "Added H atoms in amorphous In–Ga–Zn oxide (In:Ga:Zn = 1:1:2), from site to site", "method": "Plane-wave PAW DFT in our DFT code, at the one k-point (¼, ¼, ¼) and at the film's own fixed lattice. r²SCAN found the structures, with the middle of a smooth cutoff at 330 eV in the searches and then at 540 eV. HSE06, DD-PBE0 and HISS are single points at those structures, at 510 eV. DD-PBE0 has 1/ε∞ = 0.28 of exact exchange, by the film's calculated ε∞, and HISS is a double range-separated hybrid. An even number of electrons was relaxed without spin, and then tested for a lower magnetic state in r²SCAN, but in the hybrids only at saddles with a narrow gap. \"HSE06, relaxed\" is no single point, but has each structure converged again in HSE06. At each charge DFT relaxed starting structures about the site, and for a full shell that stayed there a learned potential proposed more. The lowest form at the site was taken, which needn't be the lowest in the cell. Where hops were searched, it then settled, step by step, into any lower minimum that it reaches with its electrons kept, either over less than 0.2 eV or, if that minimum is no hop away, by a way no higher than its lowest hop. Values are for the settled form unless they say otherwise. H was searched throughout one sphere, of radius 3.5 Å about an O, so its forms lie at different places. At +1 it's a hydroxyl. At −1 it was searched as H⁻ on metal, and separately as a hydroxyl beside two electrons that metals trap within 4.2 Å of the H, and a level takes the lower of those in each method unless it says otherwise. That second search mostly began by drawing two metals together as the O between them made way. It had no learned potential, hops or settling, so how fast its form arises is unknown, and charge 0 wasn't started from it. A formation energy has the Fermi level at the conduction edge, counts O from ½O₂ and H from ½H₂ at rest, and has Kumagai and Oba's correction for a charge's images. A level (q/q′) is the Fermi level at which those charges tie. Levels are counted from the same method's conduction edge in the perfect cell, with its atoms at rest, so a negative one is in the gap and a positive one in the band. That edge is at Γ, from a 2×2×2 mesh. Electrons that spread over more than a quarter of the atoms are the band's, and give no value. Atoms' shares and charges, lengths and harmonic wavenumbers are r²SCAN's. A free energy adds the ideal gas and three modes for each atom that comes or goes, and no other change in the film's vibrations or edges. To see whether the glass itself had relaxed, each full shell's form was undone, with any missing O put back in the best of up to 25 holes. A form one hop away wasn't, and may include such a gain. It's the end of one of the lowest few hops, and others may end lower. In, Ga and Zn count as bonded to O within 2.65, 2.35 and 2.5 Å, and to H within 2.45, 2.2 and 2.25. A bond to O is broken or made if it passes that by 0.15 Å on both sides. Coordinates are in Å from the O, the vacant site, the H or the middle of two H.", "film's_making": "The film is modelled by 8 cubic, periodic and stoichiometric cells of 162 atoms, with no surface and no hydrogen of their own. A learned potential cooled each from a melt, at 30 K/ps from 1,900 to 700 K, at no pressure. Most compositions were cooled more slowly, but those like this one then tend to crystallise. r²SCAN relaxed the cells to zero pressure, though a cube keeps a shear stress of about 1 GPa, and aged them: it put a vacancy (neutral, and +2) or a proton at each O, or a hydride beside each metal atom, relaxed, undid that and relaxed again, and kept any form that was over 0.04 eV lower with no O–O or metal–metal bond. A wider search can still find lower ones. A sputtered or ALD film isn't made so, and its structure may differ.", "known_errors": "At 34 sites r²SCAN's search was repeated with twice the effort and another seed. Of their 60 forms, 49 kept their energy within 0.05 eV. Seven came out lower, by up to 0.4 eV (about 30% of r²SCAN's gap), and four higher, by up to 0.75. Forms in five compositions were relaxed again in cells eight times as large, in r²SCAN at the lower cutoff and with no new search. Some bare vacancies then gave their electrons to the band, and fell by 0.4 to 1.5 eV (30% of r²SCAN's gap or more), so the small cell can hold forms that a film wouldn't. They were all three neutral ones whose filled level lay within 0.3 eV of the conduction edge, three of 13 from there to 0.7, and seven of nine at +1 within 0.6, but none of 13 deeper forms. With electrons kept at the defect, 39 levels moved by 0.05 eV (root mean square; 4% of that gap), and 81 formation energies by 0.06, but 20 others, in which more than five atoms move over 0.5 Å, by 0.18 (15%). At the same structures, 16 r²SCAN levels differed in VASP by 0.04 eV, and 40 formation energies by 0.07 (root mean squares; 3 and 5% of the gap). From each method's conduction edge, 29 levels lay on average 0.57 eV higher in r²SCAN than in the RPA with G₀W₀'s edge, and 0.40 higher in HSE06 (19 and 14% of G₀W₀'s gap). DD-PBE0's and HISS's differed from the RPA's by 2 and 5% of it (root mean squares), though their gaps are 17% wider. Those tests were made before the hydroxyl was searched at −1. With about twice the starts its energy stayed within 0.05 eV at 17 of 24 sites, fell at six, by up to 0.3 eV (about 25% of r²SCAN's gap), and rose at one, by 0.4. A site then also starts from the whole cell's other minima, which lowered about one in eight, by a median of 0.3 eV and up to 1.2. Others may be missed by as much. In cells eight times as large, 20 forms with two electrons trapped beside one H were relaxed again too. Five of the nine whose filled level lay over r²SCAN's conduction edge or within 0.3 eV of it gave them to the band, but none of 11 deeper ones. With their electrons kept, their levels moved by 0.05 eV (root mean square; 3% of r²SCAN's gap). With the hydroxyl, 13 r²SCAN levels differed in VASP by 0.02 eV (2% of the gap), and 11 lay on average 0.57 eV over the RPA's, HSE06's 0.36 over, DD-PBE0's 0.04 under and HISS's 0.06 over (19, 12, 1 and 2% of G₀W₀'s gap). The correction for images puts its whole charge at the H, which by a model of two point charges lowers its level by about 0.02 eV.", "lab_check": "We found no measured thermodynamic level or formation energy of this defect in an amorphous film, so those and their trends with composition are unchecked. r²SCAN and HSE06 make H a shallow donor in crystalline ZnO, In₂O₃ and β-Ga₂O₃, as H or muonium is observed to be, while DD-PBE0 and HISS put its (+1/−1) level 0.3 eV under β-Ga₂O₃'s conduction edge. In dense amorphous InGaZnO₄ each method makes the lowest H⁺ stabler than the lowest H⁻ up to the conduction edge, in all eight cells, and in HSE06 no neutral atom was stable at any of 58 sites, as measured carriers and muons imply. A hydroxyl beside two trapped electrons, which was searched after that check, is stabler than the cell's lowest H⁺ at the edge in one of them in DD-PBE0 and HISS, and in none in r²SCAN or HSE06. With no bar set, H⁻'s filled level there (at the 50 or so sites where it stood out from the valence band) was on average 27% shallower in HSE06 than a measured state that grows with H but may be OH's, and 3 to 6% deeper in HISS and DD-PBE0. Five of hydrogen's harmonic wavenumbers in crystalline ZnO and In₂O₃ were 5.3% from measured ones in r²SCAN (root mean square, with the stretches' anharmonicity taken out), which just misses our bar of 5%. HSE06's gap of amorphous InGaZnO₄ is 21% under measured ones, and DD-PBE0's and HISS's are 8 to 9% over.", "cell": {"atoms": "In18 Ga18 Zn36 O90", "side_Å": 12.79, "film's_density_g/cm³": 5.67}, "site": "cell 2, site 126, an O that was chosen at random, apart from its cell's others", "cell's_gap_eV": {"r²SCAN": 1.35, "HSE06": 2.46, "DD-PBE0": 3.45, "HISS": 3.37, "HSE06, relaxed": 2.51}, "calculated_static_permittivity_in_the_correction": 11.5, "charges": [{"charge": "+1", "starting_structures": "55, of which 14 went to another place or bonding", "hydrogen_is": "a hydroxyl", "hydrogen": [{"nearest_O_Å": 0.97, "next_O_Å": 2.46, "between_those_O_Å": 2.92, "nearest_O's_metals": "Zn at 1.98 Å (4 O), In at 2.19 Å (5 O), In at 2.53 Å (6 O)", "Bader_charge_e": 0.58}], "from_the_chosen_site_Å": 2.61, "film's_change": {"furthest_move": "O by 0.72 Å", "move_over_0.5_Å": "1 O", "bonds_broken": "1 In–O"}, "atoms_within_3.5_Å_xyz": "H 0.00 0.00 0.00; O 0.06 -0.74 0.62; Zn 0.46 -2.18 -0.67; O -1.47 1.72 0.95; O -0.94 -1.50 -1.88; O 0.97 2.38 -0.56; In 1.44 -0.14 2.22; In -2.08 -0.22 1.86; Ga 0.16 2.62 1.09; O 2.19 -1.83 -1.38; O -0.53 -0.22 3.24; Zn -2.64 1.87 -0.60; O 1.07 1.90 2.49; O 0.34 1.30 -3.11", "H's_wavenumbers_cm⁻¹": [3684, 874, 705], "formation_energy_eV": {"r²SCAN": -0.56, "HSE06": -0.4, "DD-PBE0": 0.0, "HISS": -0.1, "HSE06, relaxed": -0.37}, "of_which_the_images'_correction_in_r²SCAN_eV": 0.13, "a_lower_form_one_hop_away": {"hop": "the proton moves to another O", "barrier_in_r²SCAN_eV": 0.62, "formation_energy_eV": {"r²SCAN": -0.82, "HSE06": -0.65, "DD-PBE0": -0.25, "HISS": -0.35, "HSE06, relaxed": -0.63}}, "to_add_for_a_free_energy_eV": {"for its H, against 0.05 bar of H₂": {"100 °C": 0.44, "250 °C": 0.56}}}, {"charge": "0", "searched_without": "any start from the hydroxyl beside trapped electrons, which with one electron may be a form too, and the lowest", "starting_structures": "2, of which 1 gave electrons to the conduction band", "hydrogen_is": "H on metal", "hydrogen": [{"nearest_O_Å": 2.42, "its_metals": "Zn at 1.72 Å (4 O), In at 1.85 Å (4 O)", "Bader_charge_e": -0.36}], "from_the_chosen_site_Å": 3.19, "film's_change": {"furthest_move": "O by 1.13 Å", "move_over_0.5_Å": "1 O", "bonds_broken": "1 In–O", "bonds_made": "1 In–O"}, "formation_energy_eV": {"r²SCAN": 1.94, "HSE06": 2.47, "DD-PBE0": 2.55, "HISS": 2.67}}, {"charge": "−1", "searched_as": "H⁻ on metal", "starting_structures": "45, of which 8 went to another place or bonding and 3 gave electrons to the conduction band", "hydrogen_is": "H on metal", "hydrogen": [{"nearest_O_Å": 2.712, "its_metals": "Zn at 1.67 Å (3 O), In at 1.88 Å (4 O)", "Bader_charge_e": -0.44}], "from_the_chosen_site_Å": 3.33, "film's_change": {"furthest_move": "O by 1.10 Å", "move_over_0.5_Å": "1 O and 1 Zn", "bonds_broken": "2 In–O and 2 Zn–O", "bonds_made": "1 In–O and 1 Zn–O"}, "atoms_within_3.5_Å_xyz": "H 0.00 0.00 0.00; Zn -0.54 -1.31 -0.89; In 0.57 -0.01 1.80; Zn 2.46 -0.72 -0.71; O 2.46 -0.30 1.10; O -2.08 -1.77 0.10; O 1.07 -1.79 -1.79; O -0.02 2.61 -0.93; Ga -0.84 2.65 0.71; O 0.12 2.01 2.14; O -1.44 -0.23 2.66; O -2.43 1.71 0.58; O 2.44 0.91 -1.82; O -1.80 -1.22 -2.41; Zn 1.90 2.67 -1.04; In -3.13 -0.41 1.42", "H's_wavenumbers_cm⁻¹": [1595, 902, 659], "highest_filled_Kohn–Sham_level_with_over_8%_on_H,_where_near_or_over_the_valence_edge_eV": {"HISS": -2.91}, "formation_energy_eV": {"r²SCAN": 0.88, "HSE06": 0.64, "DD-PBE0": 0.18, "HISS": 0.1, "HSE06, relaxed": 0.61}, "of_which_the_images'_correction_in_r²SCAN_eV": 0.09, "to_add_for_a_free_energy_eV": {"for its H, against 0.05 bar of H₂": {"100 °C": 0.31}}}, {"charge": "−1", "searched_as": "a hydroxyl beside two trapped electrons", "starting_structures": "102, of which 23 went to another place or bonding, 37 gave electrons to the conduction band and 2 trapped their charge elsewhere in the film. The structure given was relaxed from a minimum of another search in this cell", "hydrogen_is": "a hydroxyl", "hydrogen": [{"nearest_O_Å": 1.027, "next_O_Å": 1.52, "between_those_O_Å": 2.54, "nearest_O's_metals": "In at 2.18 Å (5 O), In at 2.19 Å (5 O), In at 2.21 Å (6 O)", "Bader_charge_e": 0.62}], "trapped_electrons": {"of_the_highest_filled_level": "In with 3 O has 19% (and gains 0.81 e), Zn with 3 O has 14% (and gains 0.33 e)", "closest_of_those_metals": "In–Zn at 2.50 Å, against 3.38 in the perfect film"}, "from_the_chosen_site_Å": 2.93, "film's_change": {"furthest_move": "O by 1.60 Å", "move_over_0.5_Å": "11 O, 5 Zn and 1 In", "bonds_broken": "3 In–O, 1 Ga–O and 7 Zn–O", "bonds_made": "4 In–O and 5 Zn–O"}, "atoms_within_3.5_Å_xyz": "H 0.00 0.00 0.00; O -0.34 0.35 -0.90; O 0.41 -0.38 1.41; In 0.68 2.25 -0.58; Zn -1.39 -0.46 2.03; In -2.18 -0.82 -1.05; O 1.29 -2.18 -0.57; In 1.02 -0.71 -2.29; Ga 1.78 -1.64 1.13; O 2.17 0.94 -1.40; O -2.74 0.37 0.59; Zn 0.94 1.13 2.58; O -0.97 -1.79 -2.43; O 1.48 2.54 1.26; O -1.48 3.03 -0.58", "H's_wavenumbers_cm⁻¹": [2513, 1310, 1144], "trapped_electrons'_Kohn–Sham_level_eV": {"r²SCAN": -0.68, "HSE06": -1.44, "DD-PBE0": -2.35, "HISS": -2.05, "HSE06, relaxed": -1.44}, "formation_energy_eV": {"r²SCAN": 0.21, "HSE06": 0.05, "DD-PBE0": -0.35, "HISS": -0.22, "HSE06, relaxed": 0.03}, "of_which_the_images'_correction_in_r²SCAN_eV": 0.05, "relaxed_at_+1,_in_r²SCAN_at_the_lower_cutoff": {"over_the_form_given_at_+1_eV": 0.41, "film's_furthest_atom_from_its_first_place_Å": 1.34}}], "level_(+1/−1)_from_the_conduction_edge_eV": {"r²SCAN": 0.38, "HSE06": 0.22, "DD-PBE0": -0.17, "HISS": -0.06, "HSE06, relaxed": 0.2}, "that_level_with_each_form_at_−1_eV": {"searched as H⁻ on metal": {"r²SCAN": 0.72, "HSE06": 0.52, "DD-PBE0": 0.09, "HISS": 0.1, "HSE06, relaxed": 0.49}, "searched as a hydroxyl beside two trapped electrons": {"r²SCAN": 0.38, "HSE06": 0.22, "DD-PBE0": -0.17, "HISS": -0.06, "HSE06, relaxed": 0.2}}, "that_level_with_the_lower_forms_one_hop_away_eV": {"r²SCAN": 0.52, "HSE06": 0.35, "DD-PBE0": -0.05, "HISS": 0.07, "HSE06, relaxed": 0.33}, "stable_charge_at_the_conduction_edge,_before_any_hop": {"r²SCAN": "+1", "HSE06": "+1", "DD-PBE0": "−1", "HISS": "−1", "HSE06, relaxed": "+1"}, "those_methods_agree_on_it": false, "notes": ["At charge 0, in relaxed HSE06, the electrons lie in the conduction band, so there is no value.", "At charge 0, the program warns of gap_may_close in relaxed HSE06.", "At charge 0, relaxing in HSE06 led to another structure, with a move of 2.1 Å, so that has no value.", "In the first form at −1, the film doesn't go back once the defect is undone, but in r²SCAN stays 0.39 eV over where it began.", "In HISS, the other charge is the stable one after that hop.", "In the second form at −1, the film doesn't go back once the defect is undone, but in r²SCAN stays 0.15 eV over where it began."], "note_on_the_runs": "A run of rough relaxations has up to four, with the time of all and the steps of the longest.", "run_times": ["rough r²SCAN relaxations of a search, in our DFT code, 31 runs (162 to 163 atoms): 45 to 482 s each on 8 vCPUs (AMD EPYC).", "relaxations with a learned potential, and not DFT, 2 runs (163 atoms): 5 to 7 s each on one shared H100.", "r²SCAN relaxation and single point, in our DFT code, 7 runs (162 to 163 atoms): 164 to 427 s each on 8 vCPUs (AMD EPYC, Intel Xeon).", "single points in HSE06, DD-PBE0, HISS, with the search for lower states, in our DFT code, 4 runs (162 to 163 atoms): 38 to 150 s each on one H200.", "HSE06 relaxation and single point, in our DFT code, 4 runs (162 to 163 atoms): 19 to 76 s each on one H200.", "r²SCAN force constants by finite differences, in our DFT code, 3 runs (163 atoms): 170 to 471 s each on 8 vCPUs (AMD EPYC, Intel Xeon).", "the molecule H₂ in each method, in our DFT code (2 atoms): 43 s on one H200.", "rough r²SCAN relaxations of a search, in our DFT code, 29 runs (162 to 163 atoms): 70 to 2,080 s each on 4 vCPUs (AMD EPYC, Intel Xeon).", "single points in HSE06, DD-PBE0, HISS, with the search for lower states, in our DFT code (163 atoms): 59 s on one H100.", "HSE06 relaxation and single point, in our DFT code (163 atoms): 21 s on one H100.", "single points in r²SCAN, HSE06, DD-PBE0, HISS, with the search for lower states, in our DFT code (162 atoms): 120 s on one H200.", "single points in HSE06, with the search for lower states, in our DFT code (162 atoms): 39 s on one H200."]}